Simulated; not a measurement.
{"property": "capture of carriers at a defect's level", "host": "zinc-blende ZnSe", "formula": "ZnSe", "space_group": "F-43m", "defect": "Sn on a site of Zn", "symbol": "Sn_Zn", "level": "(+1/0)", "series": ["Capture at the levels of Sn_Zn in zinc-blende ZnSe", "Capture at the (+1/0) level of Sn_Zn in zinc-blende ZnSe, alone and with a neighbouring defect", "Capture at the (+1/0) level of defects on a site of Zn in zinc-blende ZnSe", "Capture at the (+1/0) level of Sn on a cation's site, in several hosts"], "method": "Every value is calculated by DFT, and not measured, in our plane-wave PAW DFT code. Each is under its method's name: the screened hybrid HSE06; DD-r²SCAN, which is r²SCAN with a share of 1/ε∞ = 0.156 of unscreened exact exchange; the middle-range hybrid HISS; or plain r²SCAN, whose gap is too narrow. The cell has 216 sites, on r²SCAN's lattice, with one mean-value k-point and smooth cutoffs centred on 300 eV (HSE06 and HISS) and 360 eV (DD-r²SCAN and r²SCAN). The defect's runs and the band edges take large frozen cores for Se. Each charge's start came from a search of many sites, shapes and spins in r²SCAN and HSE06. HSE06 relaxed those starts. To find two states that a downhill path joins, one charge's structure is then given the other charge and relaxed. Each method relaxed both states at those spins, and followed each along the line through the minima, with closed shells kept unpolarised. Lower electronic states were searched for at both minima's structures, and not at the other points. The points take a looser SCF tolerance than the default, which moved a test's energy by under 0.2 meV. Where the carrier leaves its orbital on the defect, the difference of the two curves is extended as a straight line. Levels have Kumagai and Oba's correction (Phys. Rev. B 89, 195205), and count from that method's own band edges. The ions beyond the cell are added, as a second vibration that a point charge displaces, to the relaxation energies, Huang–Rhys factors, light, barriers and cross-sections. Cross-sections follow Alkauskas, Yan and Van de Walle (Phys. Rev. B 90, 075202), on each method's anharmonic curves. All take HSE06's electron–phonon coupling with the bands within 26 meV of the edge, uncorrected for the cell's charge, and a point charge's Sommerfeld factor at HSE06's harmonic mean mass. That analysis is by our own code. There is no spin–orbit coupling, dispersion term, vibrational entropy or narrowing of the gap by vibrations.", "lab_check": {"result": "This kind missed most of the marks that were set before it was compared with measurements. Only its levels passed. The figures are HSE06's, mostly for Si, Ge and GaN, and no gate oxide or silicon nitride was checked.", "levels": "Passed in HSE06 and DD-r²SCAN, and missed in the other two. 55 of 57 were found, and missed by 0.13 eV on average (10% of the gap), and by up to 0.67. DD-r²SCAN's missed by 0.13, HISS's by 0.18 and r²SCAN's by 0.28. Differences within a host missed by 0.14 eV, which is 90% of their mean size, though those over 0.2 eV had the right sign in 93% of pairs. The only three in oxides (Ga₂O₃ and ZnO) were all about 0.4 eV too shallow (34 to 71% of their depth). HSE06's gaps of GaN and AlN are 8% too narrow, and the other hybrids' 5 to 16% too wide. Oxides' gaps may be further off.", "relaxation_energies": "Missed. 20 were too large by 0.17 eV on average (53% of the measured mean), as an offset and not a factor, and the other hybrids' were larger still. In GaN about 0.07 eV of that comes from how the measured ones are defined. Changes within a host were good to 28%, and those over 0.1 eV had the right sign in 96% of pairs. Ten phonon energies were 37% too low, largely as they leave out the ions beyond the cell.", "light": "Missed. All 16 energies were too low, by 0.45 eV on average (17%; DD-r²SCAN's missed by 12% and HISS's by 11%) and by up to 1.3 in ZnO, though changes over 0.2 eV within a host all had the right sign. Ten widths in GaN were within 11% on average, but their order was unreliable.", "cross_sections": "Missed badly. 30 of 44 got a value. The 16 that release under three times their relaxation energy were off by a median factor of 10, and by up to 10⁵. The other 14 were off by a median factor of about 6,000, and by up to 10¹⁰ or more, nearly all too low, as were all 7 at attractive centres.", "barriers": "Missed. The cross-sections' own had a value for only 11, which missed by 0.02 eV on average, or as much as their size. Of the 16 classical barriers on the curves, 8 were under 0.1 eV, and the rest were 0.12 to 2.3 eV. So a high barrier or a small cross-section here doesn't show that the real capture is slow."}, "known_error": "A random sample, of 69 levels of 25 defects, was repeated in HSE06 in a cell about twice as large, at one k-point. In gaps over 2 eV the levels moved by 0.3% of the gap on average, the relaxation energies by 1.5% of their mean and the barriers by 5% of theirs. In narrower gaps those were 1.3%, 7% and 27%, the last mostly in a few cases. Cross-sections typically moved under twofold, but at worst by over 10⁵ (in Ge). By the later, fuller set of those repeats, about one in nine distances between the minima, and one in seven Huang–Rhys factors, moved by 10% or more. Searching 26 crossings in all coordinates changed their barriers by about 20% of their mean, and lowered 5 by over 0.1 eV. In a small cell, VASP's HSE06 repeated 172 sums of the two relaxation energies to 0.3% of their mean in the wider gaps, and to 0.5% in the narrower. In one more it ended in another electronic state, and was 55% higher. A barrier that rests on an extended curve is rough. Searching 47 defects again, with three times the random moves, found a state that was over 0.1 eV lower at 5 of their 154 stable charges (3%), all in oxides.", "definitions": "Q is the mass-weighted distance along the straight line from the higher charge's minimum (x = 0) to the lower's (x = 1). A charge's relaxation energy is its energy at the other's structure above its own minimum. Its phonon energy is from the cell's curvature along Q about that minimum, and its Huang–Rhys factor counts the phonons in its relaxation. A barrier on the curves is the least classical energy at which the two states meet, with the carrier at its band's edge. Tunnelling or a crossing off the line can make a real activation energy far lower, and a repulsive centre's field adds to it. Marcus's is (released − λ)²/4λ, for the mean relaxation energy λ, where the two are within twofold. A capture is inverted if it releases more than the final charge's relaxation energy. Light's energies are vertical ones, between the level and that band's edge. They're given where they lie in the gap and both charges keep the carrier on the defect, and don't show that it glows. A width is at half height, for a Gaussian. It takes one vibration along the line for all those in the cell, and so is narrower than they would give wherever soft and stiff ones both take part. A cross-section is for direct capture by many phonons alone, into one final structure, and is the coefficient over √(3kT/m), with the density-of-states mass. It leaves out capture through excited or hydrogen-like states, other vibrations, Auger capture and light, so a real one can be far larger. The carrier is taken to be in its band, though many oxides trap holes by themselves. A host's atom between the sites, with an empty site beside it, has sometimes just swung aside by about 1 Å, with its bonds whole. A small v is a vacancy.", "band_gap_eV": {"HSE06": 2.42, "DD-r²SCAN": 2.81, "HISS": 2.86, "r²SCAN": 1.87}, "level_above_valence_band_eV": {"HSE06": 1.49, "DD-r²SCAN": 1.66, "HISS": 1.75, "r²SCAN": 1.12}, "distance_between_the_minima_u½Å": {"HSE06": 3.04, "DD-r²SCAN": 3.09, "HISS": 3.1, "r²SCAN": 2.95}, "longest_move_of_an_atom_Å": {"HSE06": 0.15, "DD-r²SCAN": 0.16, "HISS": 0.16, "r²SCAN": 0.15}, "part_of_each_relaxation_energy_from_ions_beyond_the_cell_eV": 0.06, "states": [{"charge": 1, "net_spin_μB": 1, "structure_in_HSE06": "One Sn lies on a 4-fold site of Zn, with 4 Se at 2.68 Å.", "relaxation_energy_eV": {"HSE06": 0.4, "DD-r²SCAN": 0.42, "HISS": 0.45, "r²SCAN": 0.37}, "phonon_energy_meV": {"HSE06": 18, "DD-r²SCAN": 18, "HISS": 19, "r²SCAN": 18}, "Huang_Rhys_factor": {"HSE06": 21.0, "DD-r²SCAN": 21.0, "HISS": 22.0, "r²SCAN": 19.0}}, {"charge": 0, "net_spin_μB": 0, "structure_in_HSE06": "One Sn lies on a 4-fold site of Zn, with 4 Se at 2.80 to 2.81 Å.", "relaxation_energy_eV": {"HSE06": 0.43, "DD-r²SCAN": 0.44, "HISS": 0.48, "r²SCAN": 0.38}, "phonon_energy_meV": {"HSE06": 18, "DD-r²SCAN": 18, "HISS": 19, "r²SCAN": 17}, "Huang_Rhys_factor": {"HSE06": 22.0, "DD-r²SCAN": 23.0, "HISS": 24.0, "r²SCAN": 20.0}}], "electron_capture": {"reaction": "Sn_Zn(+1) + e⁻ → Sn_Zn(0)", "centre": "attractive", "energy_released_eV": {"HSE06": 0.93, "DD-r²SCAN": 1.15, "HISS": 1.12, "r²SCAN": 0.75}, "barrier_rests_on_an_extended_curve_in": "DD-r²SCAN and HISS", "Marcus's_barrier_eV": {"HSE06": 0.16, "DD-r²SCAN": 0.3, "HISS": 0.23, "r²SCAN": 0.09}, "emitted_light_eV": {"HSE06": 0.5, "DD-r²SCAN": 0.7, "HISS": 0.64, "r²SCAN": 0.37}, "its_width_at_0_K_eV": {"HSE06": 0.22, "DD-r²SCAN": 0.22, "HISS": 0.24, "r²SCAN": 0.2}, "absorbed_light_that_frees_the_carrier_eV": {"HSE06": 1.33, "DD-r²SCAN": 1.57, "HISS": 1.57, "r²SCAN": 1.12}, "doubts_on_the_cross_section": "An attractive centre often captures much faster through its hydrogen-like states.", "direct_multiphonon_cross_section_at_300_K_cm²": {"HSE06": 4.2e-15, "DD-r²SCAN": 6e-17, "HISS": 5.9e-16, "r²SCAN": 3e-14}, "its_range_among_the_hybrids_in_decades": 1.8, "in_HSE06": {"coupling_eV_per_u½Å": 0.044, "coupling_taken_at": "Sn_Zn(0)", "Sommerfeld_factor_at_300_K": 6.3, "coefficient_at_300_K_cm³_per_s": 1.3e-07, "cross_section_cm²": {"150 K": 4.5e-16, "450 K": 1.2e-14}, "its_activation_energy_near_300_K_eV": 0.08}}, "hole_capture": {"reaction": "Sn_Zn(0) + h⁺ → Sn_Zn(+1)", "centre": "neutral", "energy_released_eV": {"HSE06": 1.49, "DD-r²SCAN": 1.66, "HISS": 1.75, "r²SCAN": 1.12}, "Marcus's_barrier_eV": {"HSE06": 0.7, "DD-r²SCAN": 0.88, "HISS": 0.88, "r²SCAN": 0.38}, "emitted_light_eV": {"HSE06": 1.09, "DD-r²SCAN": 1.24, "HISS": 1.29, "r²SCAN": 0.76}, "its_width_at_0_K_eV": {"HSE06": 0.2, "DD-r²SCAN": 0.21, "HISS": 0.22, "r²SCAN": 0.19}, "absorbed_light_that_frees_the_carrier_eV": {"HSE06": 1.92, "DD-r²SCAN": 2.11, "HISS": 2.23, "r²SCAN": 1.51}, "doubts_on_the_cross_section": "In HSE06 the capture releases over three times its relaxation energy, where one vibration gives far too little, and other routes usually take over. The coupling along the line is very weak, as it is where symmetry forbids it, so other vibrations, or a band just past the edge, may carry the capture.", "direct_multiphonon_cross_section_at_300_K_cm²": {"HSE06": "under 1e-24", "DD-r²SCAN": "under 1e-24", "HISS": "under 1e-24", "r²SCAN": 1.2e-22}, "in_HSE06": {"coupling_eV_per_u½Å": 0.0014, "coupling_taken_at": "Sn_Zn(+1)", "Sommerfeld_factor_at_300_K": 1.0}}, "agreement_between_methods": {"the_level_lies": {"in the gap's upper half": "HSE06, DD-r²SCAN, HISS and r²SCAN"}, "the_lower_barrier_on_the_curves_is": {"the electron's": "HSE06, DD-r²SCAN, HISS and r²SCAN"}, "the_electron's_capture_is": {"inverted": "HSE06, DD-r²SCAN, HISS and r²SCAN"}, "the_hole's_capture_is": {"inverted": "HSE06, DD-r²SCAN, HISS and r²SCAN"}, "range_of_λ_among_the_hybrids_as_percent_of_its_mean": 12}, "atoms_in_HSE06": {"orbital_that_takes_the_carrier": "By Löwdin's projections at x = 0.5 and one k-point, which can make like atoms differ, it has 27% on Sn1 (mostly s), 15% on Se3 (mostly p), 15% on Se2 (mostly p), 15% on Se4 (mostly p) and 13% on Se1 (mostly p), and 3% on the half of the atoms that is furthest from the defect.", "bonds_and_near_distances_that_change_most_Å_from_+1_to_0": ["Se2–Sn1 2.681 → 2.812", "Se3–Sn1 2.682 → 2.812", "Se4–Sn1 2.682 → 2.811", "Se1–Sn1 2.680 → 2.800", "Zn2–Se2 2.487 → 2.431", "Zn1–Se2 2.487 → 2.431"], "columns": "atom | place at x = 0, in Å from the defect's middle | move to x = 1, in Å | moments at x = 0 and 1, in μB | Bader charges likewise", "nearest_atoms": ["Sn1 | 0.00 0.00 0.00 | 0.04 0.04 -0.04 | 0.19 0.00 | 1.11 0.97", "Se1 | -1.55 -1.55 1.55 | -0.03 -0.03 0.03 | 0.15 0.00 | -0.81 -0.88", "Se2 | 1.54 -1.55 -1.55 | 0.08 -0.10 -0.08 | 0.16 0.00 | -0.81 -0.88", "Se3 | 1.55 1.55 1.55 | 0.08 0.08 0.10 | 0.16 0.00 | -0.81 -0.88", "Se4 | -1.55 1.55 -1.55 | -0.10 0.08 -0.08 | 0.16 0.00 | -0.81 -0.88", "Zn1 | 2.90 -2.91 0.04 | 0.01 -0.01 -0.03 | 0.01 0.00 | 0.85 0.85", "Zn2 | -0.04 -2.91 -2.90 | 0.03 -0.01 -0.01 | 0.01 0.00 | 0.85 0.85"]}, "curves_in_HSE06": {"columns": "x | Q in u½Å | the cell's energy in eV above its own minimum, of Sn_Zn(+1) | of Sn_Zn(0). Brackets mark a point that the curve leaves out, as one charge's electrons are changing their state there or before it, and a dash one that wasn't obtained.", "points": ["-2.60 | -7.92 | 2.544 | –", "-1.86 | -5.65 | 1.377 | (2.578)", "-1.24 | -3.77 | 0.611 | (1.731)", "-0.62 | -1.90 | 0.150 | 0.957", "0.00 | 0.00 | 0.000 | 0.365", "0.25 | 0.76 | 0.023 | 0.204", "0.50 | 1.52 | 0.089 | 0.090", "0.75 | 2.28 | 0.197 | 0.022", "1.00 | 3.04 | 0.344 | 0.000", "1.62 | 4.94 | 0.867 | 0.133", "2.33 | 7.10 | 1.695 | 0.584", "3.10 | 9.43 | 2.817 | 1.378", "3.95 | 12.01 | (4.198) | 2.572"]}, "host_crystal": {"primitive_cell_Å": ["2.8333 -2.8333 0.0000", "-2.8333 0.0000 -2.8333", "2.8333 2.8333 0.0000"], "supercell_matrix": [[-3, 0, 3], [-3, 0, -3], [-3, -6, -3]], "nearest_image_Å": 17, "means_over_directions_in_r²SCAN": {"optical_permittivity": 6.41, "static_permittivity": 9.46, "mean_longitudinal_optical_phonon_meV": 31}, "masses_of_one_band_and_valley_in_HSE06": {"electron": {"density_of_states": 0.13, "harmonic_mean": 0.13}, "hole": {"density_of_states": 0.92, "harmonic_mean": 0.28}}}, "run_times": ["HSE06 relaxation and search for lower electronic states in our DFT code, 3 runs (216 atoms): 24 to 31 s each on one H100.", "HSE06 in our DFT code: both charges' relaxations, the points of both curves, and the searches for lower electronic states (216 atoms): 267 s on one H100.", "HSE06 relaxation of the perfect supercell, and band edges in the primitive cell, in our DFT code (216 atoms): 13 s on one H100.", "HSE06 electron–phonon couplings with the band edges in our DFT code (216 atoms): 164 s on one H100.", "DD-r²SCAN in our DFT code: both charges' relaxations, the points of both curves, and the searches for lower electronic states (216 atoms): 490 s on one H100.", "DD-r²SCAN relaxation of the perfect supercell, and band edges in the primitive cell, in our DFT code (216 atoms): 15 s on one H100.", "HISS in our DFT code: both charges' relaxations, the points of both curves, and the searches for lower electronic states (216 atoms): 286 s on one H100.", "HISS relaxation of the perfect supercell, and band edges in the primitive cell, in our DFT code (216 atoms): 26 s on one H100.", "r²SCAN in our DFT code: both charges' relaxations, the points of both curves, and the searches for lower electronic states (216 atoms): 1,794 s on 32 vCPUs (AMD EPYC 9755).", "r²SCAN relaxation of the perfect supercell, and band edges in the primitive cell, in our DFT code (216 atoms): 143 s on 32 vCPUs (Intel Xeon)."]}